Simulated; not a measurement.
{"formula": "MgInSb", "space_group": "Pnma", "property": "Bader charges", "method": {"name": "r²SCAN+rVV10, with Bader's analysis of the density", "program": "our DFT code", "known_error": "In our tests on over 100 crystals, our DFT code's and VASP's mean charges of an element differed by 0.01 e in the median, and by about 0.3 e at most, in perchlorates, where our DFT code's match a calculation with all the electrons."}, "notes": ["A Bader charge is not an oxidation state: in a salt it's usually smaller, and in an alloy it also counts how the atoms share the space.", "Our own script averages the atoms' charges, and gives any maximum of the density on a bond between two like atoms of a non-metal or metalloid to those atoms.", "The values leave out spin–orbit coupling."], "caution": "The crystal's structure or ground state is in some doubt; see the notes after the results.", "structure": {"cell": {"a": 9.258, "b": 4.748, "c": 7.586}, "sites": [["Mg", "4c", 0.1295, 0.25, 0.0726], ["In", "4c", 0.0554, 0.25, 0.6145], ["Sb", "4c", 0.3204, 0.25, 0.3654]], "relaxed_in": "r²SCAN+rVV10", "starting_structure": "a calculated one from the Alexandria database"}, "values": {"mean_charges_e": {"Mg": 1.55, "In": 0.25, "Sb": -1.8}, "mean_basin_volumes_Å3": {"Mg": 7.8, "In": 28.7, "Sb": 46.8}}, "ground_state": {"method": "r²SCAN+rVV10", "program": "our DFT code", "energy_above_hull_meV_per_atom": 65, "magnetic_order": "none"}, "notes_on_the_results": {"notes": ["The remaining notes are on the crystal's structure and ground state.", "In r²SCAN+rVV10, a gap as narrow as this crystal's is often half the real one, or less."]}, "run_times": {"this_property": ["Our DFT code, r²SCAN+rVV10 single point with Bader charges (12 atoms, 120 k-points): 31 s on 4 vCPUs (AMD EPYC)."]}}